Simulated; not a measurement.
{"formula": "RbLaBe2F8", "space_group": "R-3", "property": "relaxed structure and formation energy", "method": {"name": "r²SCAN", "program": "dft", "known_error": "On oxides and halides in our tests, it missed measured formation enthalpies by 0.07 eV per atom and volumes by 1% on average. Its competing phases and elements may have used any of our builds. Put on one zero, their energies agreed within 0.13 meV per atom in nine of ten, but about one magnetic run in fifty ended in another state."}, "notes": ["DFT took every step of the relaxation. No distortion of lower symmetry was looked for, except any that an order of spins or orbitals brings, so the crystal may be unstable against one.", "The hull is built from a list of measured and predicted phases of these elements, in the same method. Most of those were relaxed by a learned potential and then loosely by DFT, which in a few left the potential's cell as it was.", "A label such as F1 counts that element's sites, in the structure's order.", "The formation energy is relative to bcc Rb, double hcp La, hcp Be and F₂ molecules.", "Our list of phases has no other structure of this formula, so none was compared.", "The gap of a halide in r²SCAN is typically 25 to 35% too narrow, by our tests."], "caution": "Some of these results are doubtful; see the notes after them.", "structure": {"cell": {"a": 5.149, "c": 22.693}, "sites": [["Rb", "3a", 0, 0, 0], ["La", "3b", 0, 0, 0.5], ["Be", "6c", 0, 0, 0.2542], ["F", "6c", 0, 0, 0.3192], ["F", "18f", 0.0174, 0.2899, 0.7735]], "relaxed_in": "r²SCAN", "before_relaxation": {"source": "a calculated one from the Alexandria database", "space_group": "R-3", "cell": {"a": 5.256, "c": 23.513}, "sites": [["Rb", "3a", 0, 0, 0], ["La", "3b", 0, 0, 0.5], ["Be", "6c", 0, 0, 0.2518], ["F", "6c", 0, 0, 0.315], ["F", "18f", 0.0003, 0.2798, 0.7749]]}}, "values": {"formation_energy_eV_per_atom": -3.722, "energy_above_hull_meV_per_atom": 69, "cohesive_energy_eV_per_atom": 5.33, "band_gap_eV": 6.07, "gap_is_direct": false, "least_direct_gap_eV": 6.08, "density_g_per_cm3": 3.77, "volume_Å3_per_atom": 14.47, "magnetic_order": "none", "dimensions_of_bonding": 3, "is_polar": false, "nearest_neighbours_Å": {"Be–F": 1.47, "La–F": 2.36, "Rb–F": 2.99}, "neighbours": {"Rb": "12 F (6 at 2.99 and 6 at 3.02 Å) [RbF₁₂ cuboctahedron]", "La": "6 F at 2.36 Å [LaF₆ octahedron]", "Be": "4 F (1 at 1.47 and 3 at 1.58 Å) [BeF₄ tetrahedron, angles 105 to 113°]", "F1": "1 Be at 1.47 Å and 3 Rb at 2.99 Å", "F2": "1 Be at 1.58 Å, 1 La at 2.36 Å and 1 Rb at 3.02 Å"}, "shortest_distances_of_other_pairs_Å": {"Rb–Be": 3.47, "La–Be": 3.58}, "lowest_mixture_of_other_formulas": [{"formula": "RbBe2F5", "space_group": "P1", "share_of_atoms": 0.667, "formation_energy_eV_per_atom": -3.434, "structure_is_from": "the Materials Project"}, {"formula": "LaF3", "space_group": "P-3c1", "share_of_atoms": 0.333, "formation_energy_eV_per_atom": -4.508, "structure_is_from": "the Materials Project"}], "energy_above_that_mixture_meV_per_atom": 69, "lower_form_from_a_second_start": {"space_group": "R-3", "cell": {"a": 6.047, "c": 16.261}, "sites": [["Rb", "3a", 0, 0, 0], ["La", "3b", 0, 0, 0.5], ["Be", "6c", 0, 0, 0.2548], ["F", "6c", 0, 0, 0.3495], ["F", "18f", -0.0287, 0.2268, 0.7765]]}}, "notes_on_the_results": {"notes": ["Through its 6 F, La shares corners with 6 Be. Through its 4 F, Be shares corners with 3 La. That count leaves out Rb.", "Started from a learned potential's guess instead, DFT relaxes the crystal into another form, with space group R-3 and 14.30 Å³ per atom, which is 29 meV per atom lower, and which the energy above the hull doesn't count.", "Neighbours in that form: Rb has 12 F (6 at 3.04 and 6 at 3.50 Å) [6 more F at 3.92 Å]. La has 8 F (6 at 2.42 and 2 at 2.45 Å) [LaF₈ cube]. Be has 4 F (1 at 1.54 and 3 at 1.55 Å) [BeF₄ tetrahedron]. F1 has 1 Be at 1.54 Å, 1 La at 2.45 Å and 3 Rb at 3.50 Å. F2 has 1 Be at 1.55 Å, 1 La at 2.42 Å and 1 Rb at 3.04 Å. The shortest Rb–Be distance is 3.72 Å and La–Be 3.77 Å.", "The other values and the later notes are of the crystal, and not of that form.", "No moments survive from a start with parallel spins.", "The band gap is indirect, from Γ to the zone-boundary point k = (0, 0.5, 1). The least direct gap lies at Γ. Here k is in the reciprocal axes of the conventional cell."]}, "run_times": {"relaxation_and_ground_state": ["The learned potential PET-MAD, first guess at the structure, which DFT may not use (12 atoms): 15 s on 4 vCPUs (Intel Xeon).", "r²SCAN single point, 4 runs (12 atoms): from 12 s (4×4×4 k-mesh, spin-polarised) to 21 s (6×6×6 k-mesh) on 4 vCPUs (Intel Xeon), summing to 64 s.", "r²SCAN relaxation, 3 runs (12 atoms): from 8 s (32 k-points, 5 steps) to 17 s (4×4×4 k-mesh, 6 steps) on 4 vCPUs (Intel Xeon), summing to 41 s.", "r²SCAN single point with band energies, 2 runs (12 atoms, 49 k-points): 9 s (bands at 26 k-points) and 14 s (bands at 69 k-points) on 4 vCPUs (Intel Xeon).", "Together these used 9.5 vCPU-minutes."]}}